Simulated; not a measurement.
{"formula": "Rb3Ac2BiS6", "space_group": "C2/m", "property": "point defect", "of": {"defect": "Ni on Bi's site"}, "method": {"name": "DD-RSH-CAM supercell at one k-point, with the atoms held where r²SCAN+rVV10 left them after a search in PBEsol, and corrected for its size", "program": "VASP 6.6.1, with our DFT code for the band gap and the permittivities, and pydefect 0.10.1 for the correction", "known_error": "Only four levels of V to Ni in semiconductors were checked, which were 0.5 eV from measured ones on average and up to 1.2."}, "notes": ["Charges from +3 to −3 were calculated, in a supercell of 48 atoms whose images lie 11.8 Å apart. There, at one mean-value k-point, away from Γ, VASP relaxed 39 defect structures with PBEsol, and then, with r²SCAN+rVV10, the best at each charge that the defect held. A relaxation stops, often at its first step in the second functional, once it is predicted to gain under 4 meV more in the first or 8 meV in the second, and that gain is counted. One that runs out of steps may have up to 50 meV left. The size correction (after Kumagai and Oba) uses a static permittivity of 9 to 22 by axis.", "Where Ni has a partly filled d or f shell, its levels are less sure, since its structures and spins come from semilocal functionals, and a hybrid too can misplace such a shell.", "Only the nearest neighbours are listed, so longer bonds may be left out.", "The remaining notes are on the crystal's structure and ground state.", "Without spin–orbit coupling, the gap in r²SCAN+rVV10 of a compound of Pb, Bi or Po can be far wider than the real one, as it is in PbTe and Bi₂Te₃.", "With spin–orbit coupling a gap in r²SCAN+rVV10 is usually too narrow, so it needn't be nearer the real one than the gap without."], "caution": "Some of these results are doubtful; see the notes after them.", "values": {"host_band_gap_eV": 4.34, "stable_charges": null, "transition_levels": [{"charges": "+2/-1", "above_valence_band_eV": null, "below_conduction_band_eV": null}, {"charges": "-1/-2", "above_valence_band_eV": 3.87, "below_conduction_band_eV": 0.46}]}, "structure": {"cell": {"a": 7.508, "b": 13.004, "c": 8.04, "beta": 108.14}, "sites": [["Rb", "2a", 0, 0, 0], ["Rb", "4g", 0, 0.3337, 0], ["Bi", "2d", 0, 0.5, 0.5], ["Ac", "4h", 0, 0.1667, 0.5], ["S", "4i", 0.2467, 0, 0.7055], ["S", "8j", 0.2295, 0.3391, 0.7059]], "relaxed_in": "r²SCAN+rVV10", "starting_structure": "a calculated one from the Alexandria database"}, "ground_state": {"method": "r²SCAN+rVV10", "program": "our DFT code", "energy_above_hull_meV_per_atom": 3, "magnetic_order": "none"}, "notes_on_the_results": {"notes": ["VASP then ran DD-RSH-CAM on seven of the defect's structures and on the perfect cell, with the atoms held. Those are the states that were stable in r²SCAN or might become so, with any other spin that lay lowest in PBEsol but that neither of the two could hold, and the hybrid hasn't tested any other charge. The valence-band top is the perfect cell's highest level, moved by r²SCAN's step from its k-point to the true top, and the gap of 4.3 eV is DD-RSH-CAM's by our DFT code. These values leave out spin–orbit coupling, which narrows the ground state's gap by 0.53 eV. DD-RSH-CAM's share of exact exchange falls from 100% at short range to 21% at long range, which is the inverse of the crystal's electronic permittivity, and is half way between at 0.4 Å.", "The study in r²SCAN has these doubts. The closed shell at a charge of +1 came out unstable beside a stable open one, from whose structure it wasn't started. So a lower form or spin of it may have been missed, and its energy and levels aren't settled. The hybrid ran only on its structures, so a level beside a charge of +1 isn't settled here either.", "As the Fermi level rises through the gap, the defect's charge seems to go from +2 to −1, then −2. (+2/−1) isn't settled: at a charge of +1, a further electron may well be held like the one before it, but this method can't show by how much. Whatever that state's energy, the charges +2 and 0 cross 1.55 eV above the valence-band top and 2.78 eV below the conduction-band bottom. The charge of −1 may not be stable at all, since the state at a charge of +1 may lie lower. (−1/−2) lies 3.87 eV above the valence-band top and 0.46 eV below the conduction-band bottom.", "Counting from the valence-band top, the study from r²SCAN+rVV10's energies, in HSE06's gap of 3.8 eV, has (+3/+2) at 0.26 eV; (+2/−1) at 0.86 eV; (−1/−2) at 2.24 eV; (−2/−3) at 3.48 eV. That puts (+3/+2) 3.50 eV, (+2/−1) 2.89 eV, (−1/−2) 1.52 eV and (−2/−3) 0.28 eV below HSE06's conduction-band bottom. Not all of that study's levels are settled.", "At a charge of −1, with two unpaired electrons and 97% of the atoms' spin on one Ni, it has 3 S at 2.28 Å, where Bi had 6 S at 2.88 Å (of which 3 S are now 3.81 to 3.88 Å away), and lies 1.0 Å off the site. At a charge of −2, with one unpaired electron and 98% of the atoms' spin on one Ni, it has 3 S at 2.27 to 2.30 Å, where Bi had 6 S at 2.88 Å (of which 3 S are now 4.29 to 4.36 Å away), and lies 1.5 Å off the site. At a charge of +2, with one unpaired electron and 73% of the atoms' spin on one Ni, it has 4 S at 2.24 to 2.36 Å, where Bi had 6 S at 2.88 Å (of which 2 S are now 3.57 to 3.87 Å away), and lies 1.0 Å off the site, and one S atom has moved 2.4 Å towards the defect's site, and two S have formed a bond of 2.10 Å.", "At a charge of +2, DD-RSH-CAM leaves a force of 1.7 eV/Å, net of any in the perfect cell, on an atom, so that state might gain up to some tenths of an eV by relaxing.", "These further numbers aren't settled. By DD-RSH-CAM's own states, at +3, +2, +1, 0, −1, −2 and −3, (+2/−1) lies 1.21 eV above the valence-band top, and (+2/+1) lies 0.50 eV inside the conduction band.", "In r²SCAN another spin lay about as low at a charge of +2. The hybrid may not have been run with that spin, so such a charge may be more stable than it seems here."]}, "run_times": {"this_property": ["Our DFT code, r²SCAN DFPT permittivity and Born charges with their ground state (12 atoms, 3×3×3 k-mesh, 4×4×4 k-mesh for the field's response in a reduced basis, 384-point k-mesh for the sum of the electric susceptibility): 98 s on 16 vCPUs (AMD EPYC).", "Our DFT code, RPA@r²SCAN dielectric matrix at one q-point with its ground state (12 atoms, 1 k-point, 1,556 empty bands, 150 eV screening cutoff): 16 s on 16 vCPUs (AMD EPYC).", "Our DFT code, DD-RSH-CAM single point (12 atoms, 18 k-points): 96 s on 16 vCPUs (Intel Xeon).", "Our DFT code, DD-RSH-CAM's screened stand-in single point with band energies (12 atoms, 18 k-points, bands at 6 k-points): 5.1 min on 16 vCPUs (Intel Xeon).", "Our DFT code, r²SCAN single point, 2 runs (12 atoms): 9 s (3×3×3 k-mesh) and 23 s (5×5×5 k-mesh) on 4 vCPUs (AMD EPYC).", "Our DFT code, r²SCAN single point with band energies, 3 runs (12 atoms, 3×3×3 k-mesh): from 13 s (bands at 75 k-points) to 14 s (bands at 78 k-points) on 16 vCPUs (AMD EPYC), summing to 40 s.", "Our DFT code, r²SCAN single point with band energies (12 atoms, 63 k-points, bands at 4 k-points): 28 s on 4 vCPUs (AMD EPYC).", "Our DFT code, HSE06 single point with band energies (12 atoms, 18 k-points, bands at 6 k-points): 3.9 min on 16 vCPUs (AMD EPYC).", "Our DFT code, r²SCAN DFPT Γ-point phonons, permittivity and Born charges with their ground state (12 atoms, 3×3×3 k-mesh, 4×4×4 k-mesh for the field's response in a reduced basis, 384-point k-mesh for the sum of the electric susceptibility): 3.8 min on 16 vCPUs (AMD EPYC).", "pydefect, finite-size charge corrections, 46 runs: 1 to 3 s each on 4 vCPUs, summing to 94 s.", "Its runs, timed or not, include those on the perfect crystal, and the semilocal search for the defect's structures."]}}